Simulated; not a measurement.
{"film": "amorphous In–Ga–Zn oxide (In:Ga:Zn = 4:1:1)", "defect": "an oxygen vacancy", "method": "Plane-wave PAW DFT in VASP 6.6.1, with the potentials In_d, Ga_d_GW, Zn, O and H, at 450 eV, in a periodic amorphous cell of about 72 metal atoms, made self-consistent at the one k-point (¼, ¼, ¼). Each run begins with a rough one in PBEsol, which in a charged cell gives a BRMIX warning, as it starts from neutral atoms. Every run is a single point at a structure that r²SCAN relaxed in our DFT code, in a cell that a learned potential had quenched. A defect's structure is a minimum from a search about one site. It needn't be the lowest there, nor its charge the stable one. The cell has one defect for about 100 O, and a uniform background cancels any charge. Its O are matched to the perfect film's by the least movement, which also names any vacant site, and a distance from the defect is from the nearest of that site and its H. r²SCAN and LAK are meta-GGAs, and HSE06 is a screened hybrid. A shift is a core electron's binding energy, as XPS sees it, less its element's mean in the perfect cell. An initial-state shift has no hole, and is that of the depth of r²SCAN's 1s level, for the metals too. A shift with the hole comes from the cost in total energy of taking an electron from one atom's O 1s, In 3d, Ga 2p or Zn 2p shell and out of the cell, while the valence electrons relax, without spin, and the atoms and the other core electrons are held. That cost less the 1s level's depth is set against its mean over eight O, or two atoms of that metal, drawn at random from the perfect cell, and the difference is added to the initial-state shift. A defect's cell is aligned with the perfect one on the levels of the half of the atoms that lie furthest from the defect. The atoms described are any hydroxyl's O, the nearest metal to any H on metal and, where electrons are trapped, the nearby metal or pair of metals whose spheres gain most s electrons in r²SCAN. Beside an H, those must also match the metals that hold the electrons in our DFT code. If that leaves no O or no metal, the most changed one is added, which is that within 4 Å whose 1s level the defect moves most, up or down. In, Ga and Zn count as bonded to O within 2.65, 2.35 and 2.5 Å, and to H within 2.45, 2.2 and 2.25, and H to O within 1.3.", "film's_making": "The film is modelled by 7 cubic, periodic and stoichiometric cells of 174 atoms, with no surface and no hydrogen of their own. A learned potential cooled each from a melt, at 10 K/ps from 1,900 to 700 K, at no pressure. 1 more of this film's cells was dropped for beginning to crystallise. r²SCAN relaxed the cells to zero pressure, though a cube keeps a shear stress of about 1 GPa, and aged them: it put a vacancy (neutral, and +2) or a proton at each O, or a hydride beside each metal atom, relaxed, undid that and relaxed again, and kept any form that was over 0.04 eV lower with no O–O or metal–metal bond. A wider search can still find lower ones. A sputtered or ALD film isn't made so, and its structure may differ.", "known_errors": "An initial-state shift can have the wrong sign beside a defect: in our first 450 or so defects, r²SCAN's hole added 0.4 to 1.0 eV at a hydroxyl, and took 0.3 to 1.0 eV from a metal with trapped electrons, 0.2 ± 0.1 from a hydride's metal and 0.1 ± 0.2 from an O beside a vacancy. Beside a charged defect that was alone, with no free carriers, the shifts would be roughly 0.2 eV higher for each positive charge and lower for each negative one, which can be 100% of them, and that isn't added. The few drawn atoms leave the zero of the shifts with a hole unsure by about 0.04 eV, or 8% of a shift of 0.5 eV. In five defects' cells, a cutoff of 600 eV or four k-points moved r²SCAN's shifts by at most 0.01 eV, or 2% of their mean size. Between gases, such shifts were within about 5% of those of PySCF with all electrons, though each metal had only two or three gases. No larger cell was tried, and no second code has repeated a film.", "lab_check": "Against hydroxyls' measured O 1s shifts in eight crystalline hydroxides and oxyhydroxides, r²SCAN's were 14% (0.16 eV) off on average, mostly too small, which passes our bar of 25%. LAK's and HSE06's were 12% off. In amorphous InGaZnO₄, ZnGa₂O₄ and ZnAl₂O₄, seven separations of O 1s from a metal's line, less the same in that metal's own oxide, were 92% (0.23 eV) off in r²SCAN, which misses that bar, though the sources themselves scatter by 0.1 to 0.3 eV. The shifts of metal–metal bonds in GaSe and InSe had the right sign and were 33% too small, but are too few for a test. No shift at a vacancy or a hydride was checked.", "series": "XPS shifts: oxygen vacancies in amorphous In–Ga–Zn oxide (In:Ga:Zn = 4:1:1)", "cell": {"name": "cell 3, site 163", "atoms_with_no_defect": "In48 Ga12 Zn12 O102", "side_Å": 13.18, "film's_density_g/cm³": 6.37}, "charge": "+2", "metals_about_the_vacant_site_in_the_perfect_film": "In4", "atoms_within_4_Å_of_the_defect_or_described_below,_by_their_numbers_in_this_cell,_xyz_in_Å": "the vacant site: 0.00 0.00 0.00; O 123: -0.71 -1.88 0.98; In 41: -0.79 1.61 1.39; In 17: 1.73 1.13 -1.00; O 166: 2.34 0.07 0.79; In 31: 1.17 -1.48 1.71; In 40: -1.50 -1.84 -0.99; O 116: 1.00 2.45 0.50; O 113: -2.58 0.97 0.48; O 125: 0.04 0.26 2.83; O 145: -1.47 -0.45 -2.44; O 142: 2.31 -0.69 -1.86; O 119: 0.42 2.21 -2.21; O 133: 2.24 -2.56 0.22; O 76: -1.41 3.30 0.14; Ga 55: -3.55 -0.44 1.12; O 120: -0.25 -3.29 -1.82; O 134: -3.21 -2.11 0.28; In 4: -1.08 1.37 -3.47; In 37: 1.83 -2.95 -1.85", "atoms": [{"line": "O 1s of atom 123", "is": "the most changed O within 4 Å", "neighbours_(and_how_many_O_each_metal_has)": "In at 2.06 Å (5 O), In at 2.12 Å (5 O), In at 2.14 Å (5 O)", "from_the_defect_Å": 2.24, "in_the_perfect_film": "In at 2.00 Å (5 O), In at 2.06 Å (6 O), In at 2.19 Å (5 O)", "moved_from_there_Å": 0.4, "initial-state_shift_in_r²SCAN_eV": 0.23, "of_which_the_change_from_the_perfect_film_eV": 0.87, "shift_with_the_hole_eV": {"r²SCAN": 0.09, "LAK": 0.09, "HSE06": 0.12}}, {"line": "In 3d of atom 17", "is": "the most changed metal within 4 Å", "neighbours": "O at 2.09, 2.10, 2.12, 2.16 and 2.22 Å; nearest metal Zn at 3.12 Å", "from_the_defect_Å": 2.29, "in_the_perfect_film": "O at 2.10, 2.13, 2.13, 2.15, 2.21 and 2.40 Å; nearest metal Zn at 3.19 Å", "moved_from_there_Å": 0.19, "initial-state_shift_in_r²SCAN_eV": 0.55, "of_which_the_change_from_the_perfect_film_eV": 0.87, "shift_with_the_hole_eV": {"r²SCAN": 0.43, "LAK": 0.44, "HSE06": 0.48}}], "other_atoms_within_4_Å": {"columns": "the atom (and its neighbours), its distance from the defect in Å, its initial-state shift in r²SCAN, and the change in that from the perfect film, in eV", "rows": ["In 41 (5 O, was 6 O) 2.28 0.52 0.67", "O 166 (In3Zn) 2.47 0.42 0.63", "In 31 (5 O, was 6 O) 2.54 0.33 0.53", "In 40 (5 O) 2.57 0.34 0.63", "O 116 (In4) 2.69 0.13 0.56", "O 113 (In2Ga) 2.80 0.34 0.53", "O 125 (In3Zn) 2.84 0.70 0.41", "O 145 (In3) 2.89 -0.18 0.44", "O 142 (In3Zn) 3.05 0.27 0.33", "O 119 (In3Zn) 3.15 0.24 0.32", "O 133 (In4) 3.41 -0.23 0.23", "O 76 (In3Ga) 3.60 0.08 0.19", "Ga 55 (4 O) 3.75 0.07 0.20", "O 120 (In4) 3.77 0.42 0.18", "O 134 (In2Ga2) 3.85 0.46 0.31", "In 4 (6 O) 3.88 -0.17 0.09", "In 37 (6 O) 3.93 0.05 0.14"]}, "initial-state_shifts_in_r²SCAN_of_the_cell's_101_O": {"mean_change_from_the_perfect_film_of_the_12_within_4_Å_eV": 0.42, "greatest_eV": {"here": 1.14, "at_the_same_sites_in_the_perfect_film": 0.9}, "number_over_+0.8_eV": {"here": 1, "at_the_same_sites_in_the_perfect_film": 2}}, "rough_addition_to_the_shifts_beside_the_defect_if_it_were_alone,_with_no_background_or_free_carriers,_as_a_point_charge_in_the_film's_calculated_static_permittivity_eV": 0.36, "mean_seconds_for_one_hole_on_16_vCPUs,_with_the_last_two_starting_from_r²SCAN's_orbitals": {"the start in PBEsol": 254, "r²SCAN": 420, "LAK": 558, "HSE06": 2788}, "run_times": ["r²SCAN ground state, with core levels and field gradients, in VASP, 2 runs (173 to 174 atoms): 561 to 734 s each on 16 vCPUs (AMD EPYC, Intel Xeon).", "single points with a core hole in r²SCAN, then LAK, then HSE06, in VASP, 2 runs (173 atoms): 3,330 to 4,712 s each on 16 vCPUs (AMD EPYC).", "LAK ground state, with core levels and field gradients, in VASP (173 atoms): 535 s on 16 vCPUs (AMD EPYC).", "HSE06 ground state, with core levels and field gradients, in VASP (173 atoms): 3,167 s on 16 vCPUs (Intel Xeon)."]}